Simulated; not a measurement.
{"property": "capture of carriers at a defect's level", "host": "monoclinic HfO₂", "formula": "HfO2", "space_group": "P2_1/c", "defect": "C on a site of O next to N on a site of O", "symbol": "C_O–N_O", "level": "(-1/-2)", "lies_on": "site 1 of O's 2 kinds (4 Hf at a mean 2.20 Å in the crystal) and site 1 of O's 2 kinds (4 Hf at a mean 2.20 Å in the crystal)", "method": "Every value is calculated by DFT, and not measured, in our plane-wave PAW DFT code. Each is under its method's name: the screened hybrid HSE06; DD-r²SCAN, which is r²SCAN with a share of 1/ε∞ = 0.22 of unscreened exact exchange; the middle-range hybrid HISS; or plain r²SCAN, whose gap is too narrow. The cell has 144 sites, on r²SCAN's lattice, with one mean-value k-point and smooth cutoffs centred on 510 eV (HSE06 and HISS) and 540 eV (DD-r²SCAN and r²SCAN). Each charge's start came from a search of many sites, shapes and spins in r²SCAN and HSE06, on an earlier build. HSE06 relaxed those starts. To find two states that a downhill path joins, one charge's structure is then given the other charge and relaxed. Each method relaxed both states at those spins, and followed each along the line through the minima, with closed shells kept unpolarised. Lower electronic states were searched for at both minima's structures, and not at the other points. The points take a looser SCF tolerance than the default, which moved a test's energy by under 0.2 meV. Where the carrier leaves its orbital on the defect, the difference of the two curves is extended as a straight line. Levels have Kumagai and Oba's correction (Phys. Rev. B 89, 195205), and count from that method's own band edges. The ions beyond the cell are added, as a second vibration that a point charge displaces, to the relaxation energies, Huang–Rhys factors, light, barriers and cross-sections. Cross-sections follow Alkauskas, Yan and Van de Walle (Phys. Rev. B 90, 075202), on each method's anharmonic curves. All take HSE06's electron–phonon coupling with the bands within 26 meV of the edge, uncorrected for the cell's charge, and a point charge's Sommerfeld factor at HSE06's harmonic mean mass. That analysis is by our own code. There is no spin–orbit coupling, dispersion term, vibrational entropy or narrowing of the gap by vibrations.", "lab_check": {"result": "This kind missed most of the marks that were set before it was compared with measurements. Only its levels passed. The figures are HSE06's, mostly for Si, Ge and GaN, and no gate oxide or silicon nitride was checked.", "levels": "Passed in HSE06 and DD-r²SCAN, and missed in the other two. 55 of 57 were found, and missed by 0.13 eV on average (10% of the gap), and by up to 0.67. DD-r²SCAN's missed by 0.13, HISS's by 0.18 and r²SCAN's by 0.28. Differences within a host missed by 0.14 eV, which is 90% of their mean size, though those over 0.2 eV had the right sign in 93% of pairs. The only three in oxides (Ga₂O₃ and ZnO) were all about 0.4 eV too shallow (34 to 71% of their depth). HSE06's gaps of GaN and AlN are 8% too narrow, and the other hybrids' 5 to 16% too wide. Oxides' gaps may be further off.", "relaxation_energies": "Missed. 20 were too large by 0.17 eV on average (53% of the measured mean), as an offset and not a factor, and the other hybrids' were larger still. In GaN about 0.07 eV of that comes from how the measured ones are defined. Changes within a host were good to 28%, and those over 0.1 eV had the right sign in 96% of pairs. Ten phonon energies were 37% too low, largely as they leave out the ions beyond the cell.", "light": "Missed. All 16 energies were too low, by 0.45 eV on average (17%; DD-r²SCAN's missed by 12% and HISS's by 11%) and by up to 1.3 in ZnO, though changes over 0.2 eV within a host all had the right sign. Ten widths in GaN were within 11% on average, but their order was unreliable.", "cross_sections": "Missed badly. 30 of 44 got a value. The 16 that release under three times their relaxation energy were off by a median factor of 10, and by up to 10⁵. The other 14 were off by a median factor of about 6,000, and by up to 10¹⁰ or more, nearly all too low, as were all 7 at attractive centres.", "barriers": "Missed. The cross-sections' own had a value for only 11, which missed by 0.02 eV on average, or as much as their size. Of the 16 classical barriers on the curves, 8 were under 0.1 eV, and the rest were 0.12 to 2.3 eV. So a high barrier or a small cross-section here doesn't show that the real capture is slow."}, "known_error": "A random sample, of 69 levels of 25 defects, was repeated in HSE06 in a cell about twice as large, at one k-point. In gaps over 2 eV the levels moved by 0.3% of the gap on average, the relaxation energies by 1.5% of their mean and the barriers by 5% of theirs. In narrower gaps those were 1.3%, 7% and 27%, the last mostly in a few cases. Cross-sections typically moved under twofold, but at worst by over 10⁵ (in Ge). By the later, fuller set of those repeats, about one in nine distances between the minima, and one in seven Huang–Rhys factors, moved by 10% or more. Searching 26 crossings in all coordinates changed their barriers by about 20% of their mean, and lowered 5 by over 0.1 eV. In a small cell, VASP's HSE06 repeated 172 sums of the two relaxation energies to 0.3% of their mean in the wider gaps, and to 0.5% in the narrower. In one more it ended in another electronic state, and was 55% higher. A barrier that rests on an extended curve is rough. Searching 61 defects again, with three times the random moves, found a lower state at 7 of their 183 stable charges (4%).", "definitions": "Q is the mass-weighted distance along the straight line from the higher charge's minimum (x = 0) to the lower's (x = 1). A charge's relaxation energy is its energy at the other's structure above its own minimum. Its phonon energy is from the cell's curvature along Q about that minimum, and its Huang–Rhys factor counts the phonons in its relaxation. A barrier on the curves is the least classical energy at which the two states meet, with the carrier at its band's edge. Tunnelling or a crossing off the line can make a real activation energy far lower, and a repulsive centre's field adds to it. Marcus's is (released − λ)²/4λ, for the mean relaxation energy λ, where the two are within twofold. A capture is inverted if it releases more than the final charge's relaxation energy. Light's energies are vertical ones, between the level and that band's edge. They're given where they lie in the gap and both charges keep the carrier on the defect, and don't show that it glows. A width is at half height, for a Gaussian. It takes one vibration along the line for all those in the cell, and so is narrower than they would give wherever soft and stiff ones both take part. A cross-section is for direct capture by many phonons alone, into one final structure, and is the coefficient over √(3kT/m), with the density-of-states mass. It leaves out capture through excited or hydrogen-like states, other vibrations, Auger capture and light, so a real one can be far larger. The carrier is taken to be in its band, though many oxides trap holes by themselves. A host's atom between the sites, with an empty site beside it, has sometimes just swung aside by about 1 Å, with its bonds whole. A small v is a vacancy.", "notes_with_values_in_HSE06_unless_they_name_another_method": ["In this host HSE06 traps a hole with no defect, about 0.11 eV from its band's edge. So a defect binds one only by as much as its level is deeper than that.", "Some of these results are doubtful; see the notes after them."], "band_gap_eV": {"HSE06": 5.72, "DD-r²SCAN": 6.58, "HISS": 6.58, "r²SCAN": 4.59}, "level_above_valence_band_eV": {"HSE06": 3.66, "DD-r²SCAN": 3.94, "HISS": 4.21, "r²SCAN": 2.71}, "distance_between_the_minima_u½Å": {"HSE06": 6.9, "DD-r²SCAN": 6.92, "HISS": 7.01, "r²SCAN": 6.74}, "longest_move_of_an_atom_Å": {"HSE06": 0.63, "DD-r²SCAN": 0.6, "HISS": 0.62, "r²SCAN": 0.57}, "part_of_each_relaxation_energy_from_ions_beyond_the_cell_eV": 0.28, "states": [{"charge": -1, "net_spin_μB": 0, "structure_in_HSE06": "One C lies 0.39 Å from a 4-fold site of O, with 1 N at 1.62 Å, 4 Hf at 2.12 to 2.39 Å and 1 O at 2.66 Å. One N lies 0.60 Å from a 4-fold site of O, with 1 C at 1.62 Å, 4 Hf at 2.09 to 2.79 Å and 2 O at 2.56 to 2.70 Å. Those two atoms are 1.62 Å apart.", "relaxation_energy_eV": {"HSE06": 2.14, "DD-r²SCAN": 2.15, "HISS": 2.31, "r²SCAN": 1.82}, "phonon_energy_meV": {"HSE06": 33, "DD-r²SCAN": 32, "HISS": 34, "r²SCAN": 30}, "Huang_Rhys_factor": {"HSE06": 60.0, "DD-r²SCAN": 61.0, "HISS": 62.0, "r²SCAN": 55.0}}, {"charge": -2, "net_spin_μB": 1, "structure_in_HSE06": "One C lies on a 4-fold site of O, with 4 Hf at 2.13 to 2.27 Å, 1 N at 2.63 Å and 3 O at 2.69 to 2.72 Å. One N lies on a 4-fold site of O, with 4 Hf at 2.10 to 2.20 Å, 3 O at 2.59 to 2.72 Å and 1 C at 2.63 Å. Those two atoms are 2.63 Å apart.", "relaxation_is_a_rough_one_from_an_extended_curve_in": "HSE06, HISS and r²SCAN", "relaxation_energy_eV": {"HSE06": 2.97, "DD-r²SCAN": 2.79, "HISS": 3.02, "r²SCAN": 2.66}, "phonon_energy_meV": {"HSE06": 28, "DD-r²SCAN": 28, "HISS": 29, "r²SCAN": 27}, "Huang_Rhys_factor": {"HSE06": 100.0, "DD-r²SCAN": 93.0, "HISS": 99.0, "r²SCAN": 92.0}}], "electron_capture": {"reaction": "C_O–N_O(-1) + e⁻ → C_O–N_O(-2)", "centre": "repulsive", "energy_released_eV": {"HSE06": 2.06, "DD-r²SCAN": 2.64, "HISS": 2.36, "r²SCAN": 1.88}, "barrier_rests_on_an_extended_curve_in": "HSE06, DD-r²SCAN, HISS and r²SCAN", "barrier_on_the_curves_eV": {"DD-r²SCAN": 0.02, "HISS": 0.08}, "Marcus's_barrier_eV": {"HSE06": 0.02, "DD-r²SCAN": 0.0, "HISS": 0.01, "r²SCAN": 0.01}, "absorbed_light_that_frees_the_carrier_eV": {"HSE06": 4.21, "DD-r²SCAN": 4.79, "HISS": 4.67, "r²SCAN": 3.7}, "no_cross_section": "No usable electron–phonon coupling was obtained."}, "hole_capture": {"reaction": "C_O–N_O(-2) + h⁺ → C_O–N_O(-1)", "centre": "attractive", "energy_released_eV": {"HSE06": 3.66, "DD-r²SCAN": 3.94, "HISS": 4.21, "r²SCAN": 2.71}, "barrier_on_the_curves_eV": {"HSE06": "not found, as the level stops moving", "DD-r²SCAN": "not found, as the level stops moving", "HISS": "not found, as the level stops moving"}, "Marcus's_barrier_eV": {"HSE06": 0.12, "DD-r²SCAN": 0.22, "HISS": 0.22, "r²SCAN": 0.02}, "emitted_light_eV": {"HSE06": 1.51, "DD-r²SCAN": 1.79, "HISS": 1.91, "r²SCAN": 0.89}, "its_width_at_0_K_eV": {"HSE06": 0.42, "DD-r²SCAN": 0.42, "HISS": 0.42, "r²SCAN": 0.41}, "no_cross_section": "No usable electron–phonon coupling was obtained."}, "agreement_between_methods": {"the_level_lies": {"in the gap's upper half": "HSE06, DD-r²SCAN, HISS and r²SCAN"}, "the_electron's_capture_is": {"not inverted": "HSE06, DD-r²SCAN, HISS and r²SCAN"}, "the_hole's_capture_is": {"inverted": "HSE06, DD-r²SCAN, HISS and r²SCAN"}, "range_of_λ_among_the_hybrids_as_percent_of_its_mean": 8}, "atoms_in_HSE06": {"orbital_that_takes_the_carrier": "By Löwdin's projections at x = 0.5 and one k-point, which can make like atoms differ, it has 35% on C1 (mostly p), 19% on N1 (mostly p), 8% on Hf4 (mostly d) and 7% on Hf5 (mostly d), and 1% on the half of the atoms that is furthest from the defect.", "bonds_and_near_distances_that_change_most_Å_from_-1_to_-2": ["C1–N1 1.619 → 2.635", "Hf6–N1 2.788 → 2.132", "Hf5–C1 2.389 → 2.184", "Hf6–O6 2.012 → 2.126", "Hf1–C1 2.171 → 2.275", "Hf1–O5 2.113 → 2.206"], "columns": "atom | place at x = 0, in Å from the defect's middle | move to x = 1, in Å | moments at x = 0 and 1, in μB | Bader charges likewise", "nearest_atoms": ["C1 | 0.08 -0.80 0.10 | 0.15 -0.40 0.10 | 0.00 0.50 | -1.30 -1.62", "N1 | -0.08 0.80 -0.10 | -0.27 0.56 0.06 | 0.00 0.07 | -1.51 -1.76", "Hf1 | -1.08 -0.20 -1.64 | 0.11 0.07 0.23 | 0.00 0.12 | 2.62 2.63", "Hf2 | 0.86 0.29 1.74 | -0.10 0.06 -0.17 | 0.00 0.02 | 2.61 2.59", "Hf3 | 1.22 2.32 -0.98 | -0.03 0.09 -0.03 | 0.00 0.01 | 2.73 2.71", "Hf4 | -1.41 -2.18 1.10 | -0.01 -0.08 0.04 | 0.00 0.07 | 2.67 2.64", "Hf5 | 1.20 -2.58 -1.02 | 0.01 -0.11 -0.03 | 0.00 0.04 | 2.70 2.67", "O1 | 2.00 1.84 0.96 | 0.03 -0.05 -0.10 | 0.00 0.00 | -1.36 -1.36", "O2 | -2.26 -1.66 -0.82 | 0.00 0.07 0.10 | 0.00 0.01 | -1.36 -1.36", "O3 | 0.09 1.40 -2.73 | 0.01 0.01 0.02 | 0.00 0.00 | -1.41 -1.41", "O4 | 0.57 -1.28 -2.58 | 0.02 0.03 0.08 | 0.00 0.02 | -1.41 -1.41", "Hf6 | -1.45 2.85 1.19 | 0.07 -0.02 -0.07 | 0.00 0.01 | 2.73 2.72", "O5 | -1.79 -0.81 -3.53 | 0.04 0.00 0.17 | 0.00 0.00 | -1.37 -1.36", "O6 | -2.60 4.36 1.87 | 0.01 0.05 0.00 | 0.00 0.00 | -1.36 -1.37"]}, "curves_in_HSE06": {"columns": "x | Q in u½Å | the cell's energy in eV above its own minimum, of C_O–N_O(-1) | of C_O–N_O(-2). Brackets mark a point that the curve leaves out, as one charge's electrons are changing their state there or before it, and a dash one that wasn't obtained.", "points": ["-0.46 | -3.17 | 2.680 | –", "-0.37 | -2.56 | 1.464 | –", "-0.27 | -1.86 | 0.638 | –", "-0.19 | -1.31 | 0.275 | (2.592)", "0.00 | 0.00 | 0.000 | (2.255)", "0.17 | 1.15 | 0.123 | (1.873)", "0.33 | 2.30 | 0.395 | 1.353", "0.50 | 3.45 | 0.729 | 0.819", "0.67 | 4.60 | 1.090 | 0.385", "0.83 | 5.75 | 1.469 | 0.103", "1.00 | 6.90 | 1.859 | 0.000", "1.20 | 8.27 | 2.394 | 0.197", "1.34 | 9.22 | 2.976 | 0.642", "1.47 | 10.16 | (3.859) | 1.435", "1.61 | 11.10 | – | 2.637"]}, "host_crystal": {"primitive_cell_Å": ["5.1136 0.0000 -0.0068", "0.0000 5.1816 0.0000", "-0.8647 0.0000 5.2237"], "supercell_matrix": [[-1, 2, -1], [1, 2, 1], [2, -1, -1]], "nearest_image_Å": 12.4, "means_over_directions_in_r²SCAN": {"optical_permittivity": 4.55, "static_permittivity": 17.6, "mean_longitudinal_optical_phonon_meV": 83}, "masses_of_one_band_and_valley_in_HSE06": {"electron": {"density_of_states": 1.6, "harmonic_mean": 1.3}, "hole": {"density_of_states": 3.1, "harmonic_mean": 2.7}}}, "notes_on_the_results": {"notes_with_values_in_HSE06_unless_they_name_another_method": ["This C_O–N_O(-1) lies 0.44 eV above the lowest that was found at that charge, which lies on site 1 of O's 2 kinds (4 Hf at a mean 2.20 Å in the crystal) and site 2 of O's 2 kinds (3 Hf at a mean 2.08 Å in the crystal). The level between the two charges' lowest states, which needs a change of site, is at 4.09 eV from the valence band's edge.", "C_O–N_O(-1) is never the lowest charge (a negative U), by at least 0.00 eV: +1 and -3 are equal at 3.71 eV from the valence band's edge, though their lowest states and its own aren't all on one kind of site.", "At the other charge's structure C_O–N_O(-1) has a lower electronic state than the one whose values are given: by 0.47 eV in HSE06 (net spin 2 μB), 0.66 eV in DD-r²SCAN (net spin 2 μB), 0.68 eV in HISS (net spin 2 μB) and 0.42 eV in r²SCAN (net spin 2 μB).", "C_O–N_O(-2) is never the lowest charge (a negative U), by at least 0.39 eV: +1 and -3 are equal at 3.71 eV from the valence band's edge, though their lowest states and its own aren't all on one kind of site.", "In the search for starts this pair at -2 lay above its separated parts at every Fermi level, so there it isn't bound, and would last only while they can't move.", "In HSE06, DD-r²SCAN and HISS the level stops moving along the line before it reaches the valence band. An excited state, which an extended curve may follow, or other motions could still take it there, so this doesn't show that holes are captured slowly.", "In HSE06 the curves leave out one or more points at or between the minima, from where the energy or slope breaks from their trend, so barriers beyond that are less sure.", "In HSE06, DD-r²SCAN and HISS an atom moves by over 0.6 Å, so one straight vibration describes the change only roughly.", "In DD-r²SCAN the carrier changes its orbital on the defect between the minima. The curves keep to one orbital, so barriers beyond that change are less sure."]}, "run_times": ["HSE06 relaxation and search for lower electronic states in our DFT code, 4 runs (144 atoms): 30 to 55 s each on one H100.", "HSE06 in our DFT code: both charges' relaxations, the points of both curves, and the searches for lower electronic states (144 atoms): 355 s on one H100.", "HSE06 relaxation of the perfect supercell, and band edges in the primitive cell, in our DFT code (144 atoms): 19 s on one H200.", "HSE06 electron–phonon couplings with the band edges in our DFT code (144 atoms): 70 s on one H100.", "DD-r²SCAN in our DFT code: both charges' relaxations, the points of both curves, and the searches for lower electronic states (144 atoms): 414 s on one H100.", "DD-r²SCAN relaxation of the perfect supercell, and band edges in the primitive cell, in our DFT code (144 atoms): 17 s on one H200.", "HISS in our DFT code: both charges' relaxations, the points of both curves, and the searches for lower electronic states (144 atoms): 426 s on one H100.", "HISS relaxation of the perfect supercell, and band edges in the primitive cell, in our DFT code (144 atoms): 49 s on one H200.", "r²SCAN in our DFT code: both charges' relaxations, the points of both curves, and the searches for lower electronic states (144 atoms): 1,704 s on 32 vCPUs (Intel Xeon 6975P-C).", "r²SCAN relaxation of the perfect supercell, and band edges in the primitive cell, in our DFT code (144 atoms): 20 s on 32 vCPUs (AMD EPYC)."]}